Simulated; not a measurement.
{"formula": "Ba3Fe2PtO9", "space_group": "P6_3mc", "property": "surface energy and band edges", "of": {"face": "(1 0 -1 0)", "termination": "half a plane of Ba2Fe2, with O at 0.18 Å beneath it as cut"}, "method": {"name": "r²SCAN on a slab, with HSE06 for the band edges that are marked so", "program": "dft", "known_error": "Magnets with a gap are untested, and on ten faces of other crystals ionisation energies were on average 0.8 eV too low in r²SCAN and 0.4 eV off in HSE06, and up to 1.7 and 1.1 too low."}, "notes": ["The slab was started in the crystal's magnetic order, and no other was tried at the face.", "The band edges are the crystal's own, and leave out the face's states in the gap.", "The moments are sizes, for each element's outermost atoms, however deep those lie. Each is within a sphere whose radius is about 0.4 of its atom's shortest bond, so a change in that bond at the face changes the value by that alone.", "The cut leaves half of one plane on each side, and a face that ends in a whole plane can have very different values.", "The cut breaks 25.0 Ba–O (2.85 to 2.97 Å) and 7.5 Fe–O (1.91 to 2.14 Å) bonds per nm², for the two new faces together.", "The slab's atoms weren't shaken in DFT, so any distortion that orders the orbitals at the face may have been missed. In our tests with a U on six faces whose ions have a choice of orbitals, shaking lowered two surface energies, by 12 and 23%.", "The slab is bare and stoichiometric. A learned potential (PET-OMat) chose its cut and starting positions, from which r²SCAN relaxed it, with its middle held. A reconstruction may have been missed.", "The remaining notes are on the crystal's structure and ground state.", "With spin–orbit coupling a gap in r²SCAN is usually too narrow, so it needn't be nearer the real one than the gap without.", "r²SCAN can choose the wrong magnetic order, or give one to a crystal that really has none."], "caution": "Some of these results are doubtful; see the notes after them.", "structure": {"cell": {"a": 5.688, "c": 14.069}, "sites": [["Ba", "2a", 0, 0, 0], ["Ba", "2b", "1/3", "2/3", 0.1594], ["Ba", "2b", "1/3", "2/3", 0.8368], ["Fe", "2a", 0, 0, 0.253], ["Fe", "2b", "1/3", "2/3", 0.5973], ["Pt", "2b", "1/3", "2/3", 0.4068], ["O", "6c", 0.1656, 0.8344, 0.3237], ["O", "6c", 0.175, 0.825, 0.6628], ["O", "6c", 0.4818, 0.5182, 0.5026]], "relaxed_in": "r²SCAN", "starting_structure": "a guess, made by putting other elements into another crystal's structure, and relaxing or resizing it with learned potentials", "slab": {"atoms": 150, "thickness_A": 24.6, "surface_cell": {"a": 5.69, "b": 14.07, "gamma": 90.0}}}, "values": {"surface_energy_J_per_m2": 1.04, "ionisation_energy_eV": 3.82, "electron_affinity_eV": 2.87, "ionisation_energy_hse06_eV": 4.5, "electron_affinity_hse06_eV": 3.12, "gap_at_face_eV": 0.46, "filled_surface_states_above_valence_top_eV": 0.49, "tensile_surface_stress_averaged_over_directions_N_per_m": 0.0, "outer_atoms_move_out_from_slab_middle_A": {"Ba": -0.13, "Fe": -0.43}, "moment_within_spheres_of_topmost_atoms_μB": {"Fe": 3.23}, "their_moment_within_spheres_in_the_crystal_μB": {"Fe": 3.63}}, "ground_state": {"method": "r²SCAN", "program": "dft", "energy_above_hull_meV_per_atom": 2, "magnetic_order": "antiferromagnetic"}, "notes_on_the_results": {"notes": ["Those differ slightly, which adds to the error of any difference between the runs, and can by itself fail a check.", "In r²SCAN+U (U = 2.5 eV on Fe) the crystal has a gap of 0.22 eV. Here it's relaxed and cut without the U, which our slabs keep only for closed shells, or for magnets with a clear gap. The slab's d or f electrons may still have settled in other orbitals than the crystal's, which isn't checked directly.", "The values leave out spin–orbit coupling, which takes the crystal's gap from 0.95 to 0.80 eV, and can move both band edges.", "The remaining notes are on the crystal's structure and ground state.", "The ground state's band edges weren't searched for again with spin–orbit coupling, so its gap with that may be too wide.", "Without a U, the gap in r²SCAN of a compound with moments on an open d shell can be several times too narrow."]}, "run_times": {"this_property": ["The learned potential PET-OMat, first guess at the structure, which DFT may not use (30 atoms): 10 s on 4 vCPUs (AMD EPYC).", "The learned potential PET-OMat, screening and relaxations of candidate slabs, 5 runs: from 90 s (at most 96 atoms, 1 face) to 10 min (at most 200 atoms, 10 faces) on 16 vCPUs (AMD EPYC), summing to 20 min.", "r²SCAN single point, 23 runs (spin-polarised): from 40 s (30 atoms, 75 k-points) to 27 min (150 atoms, 10 k-points, cell with vacuum) on 16 vCPUs, summing to 3.3 h.", "r²SCAN single point, 7 runs (150 atoms, 40 k-points, spin-polarised, cell with vacuum): 8.9 to 42 min each on 32 vCPUs, summing to 2.9 h.", "r²SCAN relaxation in a fixed cell, 6 runs (spin-polarised, cell with vacuum): from 8.6 min (90 atoms, 21 k-points, 5 steps) to 27 min (90 atoms, 8 k-points, 23 steps) on 16 vCPUs (Intel Xeon), summing to 1.7 h.", "r²SCAN relaxation in a fixed cell, 2 runs (150 atoms, 21 k-points, spin-polarised, cell with vacuum): 16 min (8 steps) and 19 min (7 steps) on 32 vCPUs (Intel Xeon).", "r²SCAN single point with band energies (150 atoms, 40 k-points, bands at 18 k-points, spin-polarised, cell with vacuum): 30 min on 32 vCPUs (Intel Xeon).", "r²SCAN single point with band energies (30 atoms, 32 k-points, bands at 1 k-point, spin-polarised): 48 s on 4 vCPUs (Intel Xeon).", "r²SCAN single point with band energies, 2 runs (spin-polarised): 20 s (30 atoms, 50 k-points, bands at 1 k-point) and 14 min (150 atoms, 10 k-points, bands at 18 k-points, cell with vacuum) on 16 vCPUs (Intel Xeon).", "HSE06 single point, 2 runs (30 atoms, 32 k-points, spin-polarised): 2.6 to 3.0 min each on 16 vCPUs (Intel Xeon).", "HSE06 single point, 3 runs (90 atoms, spin-polarised, cell with vacuum): from 14 min (6 k-points) to 53 min (8 k-points) on 32 vCPUs (Intel Xeon), summing to 94 min.", "PBEsol+U single point (30 atoms, 9 k-points, spin-polarised): 20 s on 4 vCPUs (Intel Xeon).", "r²SCAN single point (60 atoms, 25 k-points, spin-polarised, cell with vacuum): 6.5 min on 16 vCPUs (Intel Xeon).", "Together these used 269 vCPU-hours.", "These runs were for 8 cuts of its faces together."]}}